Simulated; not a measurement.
{"formula": "Y2Ni4Ga3Si", "space_group": "P-4m2", "property": "orbital make-up of the electronic states", "method": {"name": "r²SCAN, with Löwdin's projections of the states", "program": "our DFT code", "known_error": "In our tests on 61 crystals, our DFT code and VASP agreed within 0.05 eV on a centre and 1 point on a share nine times in ten, but another choice of orbitals often changes a share by 10 to 60% of itself, and typically moves a centre by 0.1 eV, or by 0.3 for an early metal's d and 0.7 for a metal's p."}, "notes": ["Our DFT code projects the states on free atoms' orbitals, made orthogonal by Löwdin's method, and our own script averages over energy, so counts and shares are approximate.", "A shell's centre is the mean energy of the middle 80% of its filled states, over all its element's atoms, and its marks are the means around their 10% and 90% points. Its count includes its share of the bonds, so a formally empty shell has one too.", "Energies are from the Fermi level, and states are counted down to −12 eV, or −17 for Y 4d, Ga 4s, Ga 4p and Si 3p. A shell may have gaps between its marks, so its centre is a mean and needn't be a level. Weight in a distant band can pull a mark far out, and the centre too.", "Densities of states are of both spins, and are converged to about 5%, except beside narrow peaks and in dips. Those at the Fermi level are averaged over about 0.1 eV, so beside a steep edge they take in its tail.", "The rest of the states lies in shells that aren't named, such as most elements' outer s, or in no orbital, as between the atoms. Most metals' empty p shells aren't projected on, so their neighbours' counts and shares take in part of that weight.", "The d shell of Y is wide enough to take in part of the neighbours' states, so its weight in the filled states and at the Fermi level can be too high."], "caution": "The crystal's structure or ground state is in some doubt; see the notes after the results.", "values": {"filled_shells": {"Y 4d": {"electrons_per_atom": 2.1, "centre_eV": -2.64, "lower_mark_eV": -7.1, "upper_mark_eV": -0.3}, "Ni 3d": {"electrons_per_atom": 8.9, "centre_eV": -2.06, "lower_mark_eV": -3.3, "upper_mark_eV": -1.1}, "Ga 4s": {"electrons_per_atom": 1.2, "centre_eV": -6.89, "lower_mark_eV": -9.0, "upper_mark_eV": -2.9}, "Ga 4p": {"electrons_per_atom": 2.5, "centre_eV": -2.92, "lower_mark_eV": -6.4, "upper_mark_eV": -0.6}, "Si 3p": {"electrons_per_atom": 3.0, "centre_eV": -3.6, "lower_mark_eV": -7.2, "upper_mark_eV": -0.7}}, "states_at_the_fermi_level_per_eV_per_atom": 0.51, "mean_states_per_eV_per_atom_in_ranges_from_the_fermi_level": {"−1.5 to 0 eV": 0.76, "−0.3 to 0 eV": 0.57, "0 to 0.3 eV": 0.52, "0 to 1.5 eV": 0.43}, "shares_at_the_fermi_level_percent": {"Ni 3d": 35, "Y 4d": 26, "Ga 4p": 24, "Si 3p": 5, "Ga 4s": 3, "the rest": 7}, "states_at_the_fermi_level_per_eV_per_atom_of_its_element": {"Y 4d": 0.65, "Ni 3d": 0.44, "Ga 4s": 0.046, "Ga 4p": 0.41, "Si 3p": 0.27}}, "structure": {"cell": {"a": 4.018, "c": 9.71}, "sites": [["Y", "2g", 0, 0.5, 0.2539], ["Ni", "1a", 0, 0, 0], ["Ni", "1b", 0.5, 0.5, 0], ["Ni", "2g", 0, 0.5, 0.6247], ["Ga", "1c", 0.5, 0.5, 0.5], ["Ga", "2g", 0, 0.5, 0.8688], ["Si", "1d", 0, 0, 0.5]], "relaxed_in": "r²SCAN", "starting_structure": "a calculated one from the Alexandria database"}, "ground_state": {"method": "r²SCAN", "program": "our DFT code", "energy_above_hull_meV_per_atom": 48, "magnetic_order": "ferromagnetic", "kind_of_order_is_decided_in_this_method": false}, "notes_on_the_results": {"notes": ["Within 1.5 eV of the Fermi level the density of states, per eV and atom and averaged over about 0.1 eV, is highest (1.72) at the lower end of that range. Within 1.5 eV of the Fermi level it is lowest (0.33) at +1.00 eV.", "The remaining notes are on the crystal's structure and ground state.", "The magnetic order is undecided, since the lowest states are too close to rank with confidence. DFT often gives a metal weak moments that the real one lacks, so this one's may not be real."]}, "run_times": {"this_property": ["Our DFT code, r²SCAN single point with density of states (10 atoms, 324 k-points, 1,792-point k-mesh for the density of states, spin-polarised): 64 s on 16 vCPUs (AMD EPYC)."]}}